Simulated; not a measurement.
{"formula": "Zr2IrZn16", "space_group": "R3m", "property": "optical response and colour of a metal", "method": {"name": "r²SCAN", "program": "dft", "known_error": "In our tests on 21 metals, its reflectance near 633 nm missed the measured one by 4 percentage points in the median, but by 19 to 28 in copper, TiN and AuAl₂, and in an earlier test by 38 in VN."}, "notes": ["The spectrum is that of independent particles, without local fields or spin–orbit coupling. The free electrons' damping isn't calculated, but taken as 0.1 eV. The transitions between bands are smeared by 0.1 eV, and their lifetimes, which would smooth peaks and dips, are left out.", "A reflectance is a flat surface's at normal incidence, and the colour is that of its mirror reflection in daylight. They and ε are means over polarisations. The film is free-standing and has that mean ε, and the sunlight is AM1.5G. The sphere is far smaller than the wavelength, and a value for a range is a mean over photon energy. The dip is the lowest clear local minimum from 390 to 750 nm, and its place is only rough.", "The lowest plasmon is taken as the first energy at which ε₁ rises through zero with an ε₂ under 2, or under 5 if that zero is sharp. The strongest peak of energy loss can lie far higher. Over 8 eV ε₁ often grazes zero, so the plasmon can be many eV wide, and another zero could have counted. Its energy hasn't been tested against measurement."], "structure": {"cell": {"a": 8.7, "c": 12.775}, "sites": [["Zr", "3a", 0, 0, 0], ["Zr", "3a", 0, 0, 0.338], ["Ir", "3a", 0, 0, 0.5586], ["Zn", "3a", 0, 0, 0.7653], ["Zn", "9b", 0.1638, 0.8362, 0.1446], ["Zn", "9b", 0.1665, 0.8335, 0.496], ["Zn", "9b", 0.1749, 0.8251, 0.8468], ["Zn", "18c", 0.0409, 0.3732, 0.3276]], "relaxed_in": "r²SCAN", "starting_structure": "a calculated one from the Alexandria database"}, "values": {"unscreened_plasma_energy_of_free_electrons_eV": 2.98, "least_unscreened_plasma_energy_over_polarisations_eV": 2.57, "polarisation_of_plasmon_and_onset": "across c", "lowest_plasmon_eV": 13.78, "interband_onset_eV": null, "reflectance_percent": {"450 nm": 49, "550 nm": 50, "633 nm": 54, "650 nm": 55}, "permittivity_at_633_nm": {"ε1": 0.42, "ε2": 21}, "dip_in_reflectance": {"wavelength_nm": 480, "reflectance_percent": 48}, "interband_ε2": {"0.5 eV": 104, "0.75 eV": 65, "1 eV": 44, "1.25 eV": 33, "1.5 eV": 24, "2 eV": 21, "3 eV": 21, "5 eV": 9.8}, "colour_CIELAB": {"L*": 77, "a*": 3, "b*": 2, "C*": 3}, "sunlight_absorbed_by_an_opaque_piece_percent": 41, "daylight_through_a_10_nm_film_percent": 24, "width_of_hyperbolic_range_eV": 0.0, "absorption_of_a_small_sphere_in_water_um2_per_um3": {"400 to 700 nm": 12, "700 to 1350 nm": 5.1}, "mean_interband_ε2_from_800_to_2500_nm": 50}, "ground_state": {"method": "r²SCAN", "program": "dft", "energy_above_hull_meV_per_atom": 36, "magnetic_order": "none"}, "notes_on_the_results": {"notes": ["The free electrons' plasma energy is 2.98 eV (3.2 across c and 2.6 along c). The plasmon is given for light polarised across c, where the crystal conducts best. That polarisation's ε₁ first rises through zero at 1.68 eV, but with an ε₂ of 21 that is too damped to count as a plasmon. The lowest zero that is sharp, or has little loss, is the plasmon at 13.78 eV.", "Up to 8 eV, the mean ε₂ of the transitions between bands has a local peak of 21 at 3.2 eV. For light polarised across c, the ε₂ of the transitions between bands is already over 1 at 0.3 eV, the lowest energy that is looked at, so no onset is given. A clear window, in which it stays under 1 just above the plasmon, is looked for only where the plasmon lies under 5 eV.", "At 633 nm, by axis, ε is 1.2 + 22i across c and −1.1 + 20i along c.", "The absorption of a small sphere of it in water has no strong, clear peak between 0.5 and 5 eV, but rises to 47 μm² per μm³ by 5 eV. The sphere's plasmon needs ε₁ near −3.5 and a small ε₂.", "From 3.23 eV to 3.69 eV, ε₁ is negative for one polarisation and positive for another, and that is the widest of several such stretches. But to count as hyperbolic it has to be larger in size than ε₂ in both, and no such range is 0.05 eV wide. Within that stretch it comes nearest at 3.56 eV, where ε is 0.74 + 18i across c and −4.6 + 21i along c."]}, "run_times": {"this_property": ["r²SCAN single point with independent-particle optics (19 atoms, 200 k-points, 219 bands, k·p interpolation between the k-points): 5.1 min on 4 vCPUs (Intel Xeon)."]}}